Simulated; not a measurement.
{"formula": "Ca12MgCu6", "space_group": "Im-3", "property": "orbital make-up of the electronic states", "method": {"name": "r²SCAN, with Löwdin's projections of the states", "program": "our DFT code", "known_error": "In our tests on 61 crystals, our DFT code and VASP agreed within 0.05 eV on a centre and 1 point on a share nine times in ten, but another choice of orbitals often changes a share by 10 to 60% of itself, and typically moves a centre by 0.1 eV, or by 0.3 for an early metal's d and 0.7 for a metal's p."}, "notes": ["Our DFT code projects the states on free atoms' orbitals, made orthogonal by Löwdin's method, and our own script averages over energy, so counts and shares are approximate.", "A shell's centre is the mean energy of the middle 80% of its filled states, over all its element's atoms, and its marks are the means around their 10% and 90% points. Its count includes its share of the bonds, so a formally empty shell has one too.", "Energies are from the Fermi level, and states are counted down to −12 eV. A shell may have gaps between its marks, so its centre is a mean and needn't be a level. Weight in a distant band can pull a mark far out, and the centre too.", "Densities of states are of both spins, and are converged to about 5%, except beside narrow peaks and in dips. Those at the Fermi level are averaged over about 0.1 eV, so beside a steep edge they take in its tail.", "The empty d shell of Ca is projected on for the shares, and not for the counts.", "The d shell of Ca is wide enough to take in part of the neighbours' states, so its weight at the Fermi level can be too high."], "caution": "Some of these results are doubtful; see the notes after them.", "structure": {"cell": {"a": 10.405}, "sites": [["Ca", "24g", 0, 0.184, 0.3053], ["Mg", "2a", 0, 0, 0], ["Cu", "12e", 0.114, 0, 0.5]], "relaxed_in": "r²SCAN", "starting_structure": "a calculated one from the Alexandria database"}, "values": {"filled_shells": {"Cu 3d": {"electrons_per_atom": 9.9, "centre_eV": -3.06, "lower_mark_eV": -3.5, "upper_mark_eV": -2.6}}, "states_at_the_fermi_level_per_eV_per_atom": 0.68, "mean_states_per_eV_per_atom_in_ranges_from_the_fermi_level": {"−1.5 to 0 eV": 0.47, "−0.3 to 0 eV": 0.59, "0 to 0.3 eV": 1.01, "0 to 1.5 eV": 0.83}, "shares_at_the_fermi_level_percent": {"Ca 3d": 52, "Cu 3d": 2, "the rest": 46}, "states_at_the_fermi_level_per_eV_per_atom_of_its_element": {"Ca 3d": 0.57, "Cu 3d": 0.042}}, "ground_state": {"method": "r²SCAN", "program": "our DFT code", "energy_above_hull_meV_per_atom": 38, "magnetic_order": "none"}, "notes_on_the_results": {"notes": ["Within 1.5 eV of the Fermi level the density of states, per eV and atom and averaged over about 0.1 eV, is highest (1.18) at the upper end of that range. Within 1.5 eV of the Fermi level it is lowest (0.16) at −1.30 eV.", "The rest of the states lies in shells that aren't named, such as most elements' outer s, or in no orbital, as between the atoms. At the Fermi level it is so large that the named shells are a poor description. Most metals' empty p shells aren't projected on, so their neighbours' counts and shares take in part of that weight."]}, "run_times": {"this_property": ["Our DFT code, r²SCAN single point with density of states, 2 runs (19 atoms, 5×5×5 k-mesh, 9×9×9 k-mesh for the density of states): 27 to 35 s each on 16 vCPUs (AMD EPYC).", "Of these, the runs added for the analysis of the shells (methods run: r²SCAN) used 7.2 vCPU-minutes.", "Of these, the runs added for the analysis of the Fermi level (methods run: r²SCAN) used 9.3 vCPU-minutes.", "A calculation may also rest on runs that weren't added for it."]}}